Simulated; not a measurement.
{"formula": "Sc4GaSiC2", "space_group": "P-6m2", "property": "Bader charges", "method": {"name": "r²SCAN, with Bader's analysis of the density", "program": "our DFT code", "known_error": "In our tests on over 100 crystals, our DFT code's and VASP's mean charges of an element differed by 0.01 e in the median, and by about 0.3 e at most, in perchlorates, where our DFT code's match a calculation with all the electrons."}, "notes": ["A Bader charge is not an oxidation state: in a salt it's usually smaller, and in an alloy it also counts how the atoms share the space.", "Our own script averages the atoms' charges, and gives any maximum of the density on a bond between two like atoms of a non-metal or metalloid to those atoms.", "Electrons between the atoms, as in an electride, count as an atom's unless the density has a maximum there."], "structure": {"cell": {"a": 3.296, "c": 14.293}, "sites": [["Sc", "2g", 0, 0, 0.3423], ["Sc", "2h", "1/3", "2/3", 0.1691], ["Ga", "1a", 0, 0, 0], ["Si", "1d", "1/3", "2/3", 0.5], ["C", "2i", "2/3", "1/3", 0.256]], "relaxed_in": "r²SCAN", "starting_structure": "a calculated one from the Open Quantum Materials Database"}, "values": {"mean_charges_e": {"Sc": 1.66, "Ga": -1.1, "Si": -1.16, "C": -2.19}, "mean_basin_volumes_Å3": {"Sc": 10.6, "Ga": 29.7, "Si": 27.9, "C": 17.2}}, "ground_state": {"method": "r²SCAN", "program": "our DFT code", "energy_above_hull_meV_per_atom": 94, "magnetic_order": "none"}, "run_times": {"this_property": ["Our DFT code, r²SCAN single point with Bader charges (8 atoms, 900 k-points): 35 s on 4 vCPUs (Intel Xeon)."]}}